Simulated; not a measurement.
{"material": "amorphous SiO₂/largely crystalline HfO₂ with an oxide layer of 75% V and 25% Mg", "family": "dipole layers between amorphous silica and largely crystalline hafnia", "design": {"dopant": "Mg", "codopant": "V", "share": 75}, "added_cations_1e14_per_cm2": {"Mg": 1.81, "V": 5.44}, "method": "Learned potentials made this structure. NEP89 quenched the two films, and PET-MAD relaxed them, and then, with every mass set to 25 u, melted the middle of the stack at 5000 K, held it at 3200 K for 4.5 ps, cooled it to 1400 K in 9 ps and then to 100 K, and relaxed it. r²SCAN at 500 eV (PAW, Γ point, dipole correction) then relaxed it for up to 12 steps, towards 0.12 eV/Å. Atoms tagged 0 stayed where the potentials put them, and those tagged 2 moved as one body. The undoped stacks' and crystalline oxides' values were calculated beforehand in the DFT code, with the same PAW files. A threshold shift is the vacuum step of a blank, which is the same stack with a layer of HfO₂, less this stack's.", "check_against_measurements": "This method missed its check: for six elements, differences between mean shifts were 0.32 V off, where 0.25 was allowed and predicting no change gives 0.44. That supports a large change's direction, and not its size. The other quantities are unchecked. No measured shift was compared for V.", "limits": "There is no silicon channel, gate metal or fixed charge, and the layer was put at the interface by hand. The potentials have no explicit long-range electrostatics. PET-MAD's energies favour large dipoles more than r²SCAN's do, so it probably exaggerates differences between layers. The slab's free faces can set its gap. The melt's height is fixed by an assumed volume for each oxide, which the added thickness mostly repeats.", "note": "This is one small glass. Its step scatters from glass to glass by 0.6 to 1.2 V, depending on the layer, so only the mean of many is a prediction. A state's shares are as the DFT code divides it among the atoms, and another division would give other shares.", "zero_of_the_shifts": "The blank only adds HfO₂ to HfO₂, which should shift nothing, yet its vacuum step lies 0.26 ± 0.05 V from that of the stack with no layer, for an unknown cause. So the zero of these shifts is unsure by about that much, and those from the blank were mostly more negative than the measured ones. This layer's mean shift is negative from the blank and positive from the stack with no layer, so the calculation doesn't show which way it moves a threshold.", "threshold_shift_of_all_cells_V": {"mean": -0.154, "standard_error": 0.07, "cells": 122, "mean_from_the_stack_with_no_layer": 0.121}, "r2SCAN": {"vacuum_step_hafnia_less_silica_eV": -1.313, "slab_gap_eV": 2.309, "highest_filled_state_shares": {"O": 0.95, "Si": 0.0, "Hf": 0.05, "V": 0.0, "Mg": 0.0}, "lowest_empty_state_shares": {"O": 0.26, "Si": 0.0, "Hf": 0.03, "V": 0.71, "Mg": 0.0}, "threshold_shift_V": -0.026, "largest_force_left_eV_per_angstrom": 0.079, "dopants": {"Mg": {"effective_coordination_number": 3.6, "oxygen_bond_angstrom": 2.001, "share_of_its_oxygens_on_Si": 0.38, "share_of_its_oxygens_on_Hf": 0.62}, "V": {"effective_coordination_number": 3.83, "oxygen_bond_angstrom": 1.713, "share_of_its_oxygens_on_Si": 0.29, "share_of_its_oxygens_on_Hf": 0.62}}, "Si_O_Si_bridges": 41, "oxygens_on_one_Si": 14, "O_O_bonds": 0}, "structure_from_the_learned_potentials": {"cell_angstrom": [10.5, 10.5, 30.0], "elements": "O Si O O O O Si O O O Si O O O Si O O Si O Si O Si O O O Si O Si Si O Si Si O O O O Si O O O O O Si O O O O O Si Si Si Si O O O O O O O O Si O O Si Si Si O O Si O Si O Hf O O O Hf Hf Hf O O O Hf Hf O O O Hf Hf O O Hf O O O O Hf O O Hf Hf Hf O O O O O O Hf O Hf O O O O O Hf O Hf Hf O Hf O Hf O O O O O O Hf O Hf O O O O O Hf Hf O O O O O V V O V O O O Mg V Mg O O O O O O O O O O V O V O", "tags": "1010111101100101101110101000101111011100001000010010101001000001011011002222222111221221121211111221122211222111212121212121212122112212121112111111111111111111111111111", "positions_angstrom": [[5.514, 1.219, 13.098], [9.276, 6.598, 8.934], [1.635, 10.164, 10.717], [2.996, 5.014, 5.216], [8.165, 10.07, 10.593], [10.006, 9.183, 12.158], [8.644, 2.668, 15.144], [1.628, 4.905, 13.335], [1.563, 6.036, 6.948], [8.548, 6.365, 10.34], [1.096, 9.485, 12.082], [9.256, 2.443, 7.501], [2.486, 1.594, 8.941], [7.984, 0.122, 13.166], [8.118, 1.306, 7.39], [3.881, 1.045, 11.087], [5.327, 5.92, 12.589], [5.619, 5.34, 8.488], [7.482, 8.186, 12.412], [2.9, 0.393, 9.982], [2.764, 8.556, 16.256], [3.418, 9.474, 7.471], [3.2, 4.836, 11.349], [8.483, 7.932, 8.415], [2.012, 1.399, 15.576], [4.455, 5.193, 5.919], [5.246, 6.572, 5.557], [1.819, 4.564, 6.284], [3.438, 9.284, 17.529], [4.248, 5.209, 7.577], [4.438, 2.045, 12.219], [0.082, 3.065, 10.263], [5.034, 9.136, 17.048], [9.561, 4.116, 10.924], [0.328, 7.123, 8.88], [7.923, 5.269, 12.724], [8.413, 9.47, 12.079], [1.296, 2.984, 11.328], [0.644, 3.569, 8.788], [4.739, 2.2, 7.634], [10.146, 8.079, 6.506], [4.772, 8.794, 6.895], [8.971, 5.454, 11.604], [6.522, 4.073, 7.968], [7.016, 1.912, 6.356], [3.622, 9.763, 9.073], [6.17, 6.789, 8.015], [7.421, 1.936, 11.38], [5.922, 2.996, 6.877], [5.887, 7.631, 6.642], [8.167, 1.144, 10.198], [8.675, 8.676, 6.99], [0.079, 1.556, 17.688], [8.685, 10.321, 7.038], [9.722, 1.682, 10.117], [0.257, 4.085, 6.181], [2.465, 3.141, 6.805], [10.257, 6.336, 12.179], [2.119, 8.528, 7.324], [7.323, 1.287, 8.805], [10.026, 3.853, 7.634], [3.101, 0.407, 6.738], [5.366, 3.873, 5.617], [4.823, 4.883, 11.436], [0.922, 7.451, 7.386], [7.114, 1.476, 12.905], [5.259, 3.348, 11.674], [9.201, 5.213, 8.035], [2.275, 3.858, 12.276], [5.434, 5.388, 10.054], [3.167, 1.871, 7.486], [7.318, 8.254, 6.152], [9.706, 2.376, 23.254], [8.352, 9.38, 24.714], [3.101, 5.876, 24.724], [8.351, 5.876, 24.716], [9.719, 5.875, 23.247], [7.05, 4.124, 24.353], [9.719, 9.377, 23.245], [9.39, 5.886, 21.148], [3.365, 6.05, 15.3], [7.838, 8.983, 17.097], [1.804, 7.626, 24.354], [7.056, 7.627, 24.345], [4.11, 5.992, 21.047], [8.293, 0.64, 22.764], [5.902, 2.378, 24.782], [7.97, 0.896, 20.735], [7.754, 7.355, 20.732], [3.043, 4.119, 22.773], [8.605, 4.166, 15.622], [1.797, 0.628, 24.361], [4.454, 6.184, 17.57], [3.334, 8.362, 18.845], [4.09, 9.312, 21.184], [8.922, 7.365, 19.182], [1.933, 1.985, 17.621], [0.649, 2.376, 24.784], [5.572, 4.124, 22.969], [9.221, 0.165, 17.183], [3.211, 4.056, 20.577], [4.467, 5.877, 23.252], [0.323, 4.124, 22.971], [5.911, 5.882, 24.774], [10.108, 2.109, 14.494], [9.467, 2.276, 21.132], [3.056, 7.628, 22.77], [5.571, 0.63, 22.969], [4.455, 2.378, 23.261], [6.619, 6.657, 15.657], [6.449, 9.538, 18.668], [6.352, 7.432, 18.914], [5.912, 9.375, 24.775], [1.685, 5.116, 19.968], [5.582, 7.628, 22.958], [8.044, 0.386, 18.796], [7.05, 0.629, 24.353], [1.845, 8.056, 12.417], [4.466, 9.378, 23.253], [4.774, 7.524, 15.703], [3.093, 2.379, 24.742], [7.958, 6.989, 17.28], [8.294, 4.117, 22.765], [8.409, 3.983, 20.61], [0.66, 5.88, 24.778], [2.47, 2.373, 19.519], [3.1, 9.379, 24.726], [4.258, 2.354, 21.229], [0.323, 0.631, 22.97], [3.042, 0.64, 22.775], [3.062, 7.657, 20.655], [1.024, 7.635, 20.226], [1.798, 4.124, 24.36], [8.343, 2.378, 24.733], [0.002, 10.021, 15.562], [0.334, 7.627, 22.961], [6.943, 5.099, 17.884], [8.306, 7.629, 22.76], [3.581, 0.699, 20.339], [0.047, 5.965, 19.049], [9.624, 9.573, 21.012], [0.659, 9.374, 24.777], [7.022, 2.543, 20.469], [1.664, 10.22, 20.325], [4.742, 4.238, 19.207], [0.746, 0.797, 14.691], [5.784, 5.543, 18.953], [2.955, 0.272, 17.937], [0.402, 9.235, 19.885], [5.012, 8.313, 11.247], [9.828, 6.673, 17.037], [7.548, 2.648, 13.909], [0.822, 7.927, 16.437], [1.086, 6.612, 13.178], [7.41, 5.154, 14.499], [1.676, 6.277, 17.529], [7.062, 9.309, 20.624], [3.194, 2.735, 13.026], [2.714, 3.792, 16.978], [6.824, 5.522, 20.496], [0.552, 7.132, 14.609], [9.465, 4.369, 18.984], [1.402, 0.116, 13.227], [4.994, 8.325, 13.923], [0.154, 9.306, 18.184], [3.002, 5.464, 16.871], [5.205, 0.413, 19.269], [5.748, 7.691, 12.482], [8.219, 1.46, 16.123]]}, "structure_after_r2SCAN": {"cell_angstrom": [10.5, 10.5, 30.0], "elements": "O Si O O O O Si O O O Si O O O Si O O Si O Si O Si O O O Si O Si Si O Si Si O O O O Si O O O O O Si O O O O O Si Si Si Si O O O O O O O O Si O O Si Si Si O O Si O Si O Hf O O O Hf Hf Hf O O O Hf Hf O O O Hf Hf O O Hf O O O O Hf O O Hf Hf Hf O O O O O O Hf O Hf O O O O O Hf O Hf Hf O Hf O Hf O O O O O O Hf O Hf O O O O O Hf Hf O O O O O V V O V O O O Mg V Mg O O O O O O O O O O V O V O", "tags": "1010111101100101101110101000101111011100001000010010101001000001011011002222222111221221121211111221122211222111212121212121212122112212121112111111111111111111111111111", "positions_angstrom": [[5.602, 1.225, 13.161], [9.276, 6.598, 8.934], [1.747, 10.204, 10.81], [2.996, 5.014, 5.216], [8.25, 10.022, 10.554], [10.111, 9.176, 12.146], [9.026, 2.392, 15.189], [1.705, 4.82, 13.238], [1.563, 6.036, 6.948], [8.64, 6.344, 10.384], [1.219, 9.367, 12.084], [9.256, 2.443, 7.501], [2.486, 1.594, 8.941], [7.992, -0.068, 13.148], [8.118, 1.306, 7.39], [4.04, 1.085, 11.02], [5.212, 6.009, 12.507], [5.619, 5.34, 8.488], [7.619, 8.041, 12.306], [2.971, 0.424, 9.996], [3.215, 8.268, 16.53], [3.418, 9.474, 7.471], [3.24, 4.68, 11.237], [8.483, 7.932, 8.415], [2.377, 1.144, 15.722], [4.455, 5.193, 5.919], [5.246, 6.572, 5.557], [1.819, 4.564, 6.284], [3.894, 9.013, 17.79], [4.248, 5.209, 7.577], [4.558, 2.031, 12.226], [0.09, 3.049, 10.264], [5.49, 8.884, 17.316], [9.646, 4.122, 11.007], [0.328, 7.123, 8.88], [7.834, 5.142, 12.744], [8.504, 9.373, 12.021], [1.32, 2.862, 11.298], [0.644, 3.569, 8.788], [4.739, 2.2, 7.634], [10.146, 8.079, 6.506], [4.772, 8.794, 6.895], [8.948, 5.417, 11.68], [6.522, 4.073, 7.968], [7.016, 1.912, 6.356], [3.622, 9.763, 9.073], [6.17, 6.789, 8.015], [7.474, 1.841, 11.441], [5.922, 2.996, 6.877], [5.887, 7.631, 6.642], [8.183, 1.105, 10.198], [8.675, 8.676, 6.99], [0.571, 1.387, 17.916], [8.685, 10.321, 7.038], [9.711, 1.69, 10.089], [0.257, 4.085, 6.181], [2.465, 3.141, 6.805], [10.108, 6.299, 12.504], [2.119, 8.528, 7.324], [7.323, 1.287, 8.805], [10.026, 3.853, 7.634], [3.101, 0.407, 6.738], [5.366, 3.873, 5.617], [4.846, 4.865, 11.426], [0.922, 7.451, 7.386], [7.22, 1.346, 12.97], [5.362, 3.375, 11.765], [9.201, 5.213, 8.035], [2.333, 3.732, 12.201], [5.477, 5.369, 10.052], [3.167, 1.871, 7.486], [7.318, 8.254, 6.152], [10.14, 2.149, 23.547], [8.785, 9.153, 25.007], [3.534, 5.648, 25.017], [8.784, 5.648, 25.009], [10.152, 5.648, 23.54], [7.483, 3.896, 24.646], [10.152, 9.15, 23.538], [9.851, 5.668, 21.439], [3.888, 5.784, 15.53], [8.305, 8.822, 17.384], [2.238, 7.398, 24.647], [7.49, 7.399, 24.638], [4.557, 5.767, 21.327], [8.726, 0.413, 23.057], [6.335, 2.151, 25.075], [8.38, 0.706, 21.028], [8.254, 7.157, 20.998], [3.476, 3.891, 23.066], [9.129, 3.925, 15.551], [2.23, 0.401, 24.654], [4.939, 5.963, 17.814], [3.802, 8.121, 19.126], [4.541, 9.089, 21.47], [9.416, 7.122, 19.437], [2.44, 1.733, 17.81], [1.082, 2.149, 25.076], [6.005, 3.896, 23.262], [9.664, 0.044, 17.461], [3.687, 3.829, 20.831], [4.9, 5.649, 23.544], [0.756, 3.896, 23.264], [6.344, 5.654, 25.067], [10.443, 1.738, 14.518], [9.903, 2.05, 21.406], [3.489, 7.401, 23.063], [6.004, 0.403, 23.262], [4.888, 2.15, 23.554], [7.12, 6.469, 15.899], [6.899, 9.348, 18.933], [6.84, 7.236, 19.177], [6.346, 9.147, 25.068], [2.15, 4.868, 20.217], [6.015, 7.4, 23.25], [8.476, 0.25, 19.069], [7.483, 0.402, 24.646], [1.841, 7.841, 12.208], [4.9, 9.15, 23.546], [5.254, 7.287, 15.958], [3.526, 2.152, 25.035], [8.433, 6.831, 17.54], [8.727, 3.89, 23.058], [8.874, 3.78, 20.903], [1.093, 5.652, 25.071], [2.974, 2.144, 19.712], [3.534, 9.152, 25.018], [4.682, 2.126, 21.513], [0.756, 0.403, 23.263], [3.475, 0.412, 23.068], [3.518, 7.439, 20.949], [1.496, 7.404, 20.463], [2.232, 3.896, 24.653], [8.777, 2.151, 25.026], [0.376, 9.79, 15.821], [0.767, 7.4, 23.254], [7.435, 4.919, 18.137], [8.74, 7.401, 23.053], [4.017, 0.481, 20.617], [0.539, 5.724, 19.287], [10.06, 9.286, 21.31], [1.092, 9.146, 25.07], [7.46, 2.365, 20.774], [2.097, 9.999, 20.624], [5.229, 4.043, 19.469], [1.118, 0.495, 14.855], [6.275, 5.348, 19.213], [3.39, 0.004, 18.14], [0.839, 9.007, 20.173], [5.05, 8.611, 11.616], [10.292, 6.495, 17.236], [7.831, 2.361, 14.047], [1.288, 7.654, 16.578], [1.154, 6.504, 13.166], [7.894, 5.045, 14.638], [2.137, 5.97, 17.737], [7.528, 9.101, 20.87], [3.242, 2.638, 12.994], [3.272, 3.524, 17.177], [7.305, 5.332, 20.758], [1.01, 7.062, 14.677], [9.919, 4.164, 19.256], [1.697, -0.284, 13.398], [5.439, 8.147, 14.203], [0.544, 9.165, 18.505], [3.506, 5.203, 17.098], [5.637, 0.201, 19.547], [5.867, 7.686, 12.586], [8.674, 1.289, 16.315]]}, "run_times": ["melt and quench of 2 cells with the learned potential PET-MAD, 64 runs (169 atoms): 4,422 to 5,879 s each on 4 vCPUs (AMD EPYC).", "r²SCAN relaxation, 128 runs (169 atoms): 109 to 1,428 s each on 16 vCPUs (AMD EPYC, Intel Xeon).", "HSE06 single point, 4 runs (169 atoms): 686 to 1,022 s each on 16 vCPUs (AMD EPYC)."]}